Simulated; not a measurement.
{"formula": "NaCrNpO6", "space_group": "C2/c", "property": "effective masses", "method": {"name": "r²SCAN without spin–orbit coupling or phonons, as the bare bands' conductivity masses, averaged over each edge's carriers at 300 K", "program": "The DFT code and BoltzTraP2 26.3.1"}, "notes": ["A carrier's mass is the harmonic mean over directions.", "The distance to the next band is the least at one k-point, among the states within 0.1 eV of the edge.", "A density-of-states mass is that of one band with both spins which would hold as many carriers.", "The moments are held in their order, which a real crystal may have lost at 300 K. Another order, even of nearly the same energy, can halve or double a heavy mass.", "Values are capped at 50 mₑ. A heavier mass is only rough, and the interpolation's noise can make it far too light.", "In reality an actinide's 5f bands are much changed by spin–orbit coupling and by correlation, which are left out, so the figures for any edge that is made of them are only a rough guide.", "Coordinates of k are in the reciprocal axes of the conventional cell.", "The remaining notes are on the crystal's structure and ground state.", "r²SCAN can choose the wrong magnetic order, or give one to a crystal that really has none."], "caution": "Some of these results are doubtful; see the notes after them.", "values": {"electron_mass_mₑ": "over 50", "electron_masses_by_direction_mₑ": {"along b": 43, "at 21° from the normal to the bc plane": "over 50", "at 7° from [10−1]": "over 50"}, "electron_density_of_states_mass_mₑ": 16, "effective_density_of_conduction_states_at_300_K_per_cm3": 1.6e+21, "conduction_bottom_at": "Γ", "distance_to_the_next_conduction_band_of_its_spin_eV": 0.0, "distance_to_the_conduction_bottom_of_the_other_spin_eV": 0.15, "hole_mass_mₑ": 5.0, "hole_masses_by_direction_mₑ": {"along b": 2.9, "along a": 4.5, "along c": 37}, "hole_density_of_states_mass_mₑ": 3.7, "effective_density_of_valence_states_at_300_K_per_cm3": 1.8e+20, "valence_top_at": "Γ", "distance_to_the_next_valence_band_of_its_spin_eV": 0.0, "distance_to_the_valence_top_of_the_other_spin_eV": 1.2}, "structure": {"cell": {"a": 5.394, "b": 8.905, "c": 9.939, "beta": 91.13}, "sites": [["Na", "4a", 0, 0, 0], ["Cr", "4e", 0, 0.3167, 0.25], ["Np", "4e", 0, 0.6634, 0.25], ["O", "8f", 0.1302, 0.4953, 0.3539], ["O", "8f", 0.1611, 0.1908, 0.3583], ["O", "8f", 0.1886, 0.1839, 0.8504]], "relaxed_in": "r²SCAN", "starting_structure": "a calculated one from the Alexandria database"}, "ground_state": {"method": "r²SCAN", "program": "dft", "energy_above_hull_meV_per_atom": 150, "magnetic_order": "ferromagnetic", "kind_of_order_is_decided_in_this_method": false}, "notes_on_the_results": {"notes": ["Electrons, whose edge lies at Γ: 43.0 mₑ along b, 65 at 21° from the normal to the bc plane and 160 at 7° from [10−1], with a harmonic mean of 67. Their density-of-states mass, that of one band with both spins which would hold as many carriers as all their valleys do, is 15.8 mₑ. At the edge's own wavevector, the next band of its spin lies 0.03 eV higher. Among the states within 0.1 eV of the edge, that vertical distance falls to zero. The other spin's edge lies about 0.15 eV higher.", "HSE06 puts the conduction bottom at zone-boundary point k = (0, 1, 0), so the electrons' masses may differ from these.", "The gap of these bands, 0.28 eV, is well under HSE06's, 2.22, but HSE06 can overstate the gaps of such compounds, so either may be the nearer.", "The real crystal may be a metal, without these band edges.", "The remaining notes are on the crystal's structure and ground state.", "The crystal's relaxation began in space group P-31c with 18 atoms in the primitive cell, and didn't keep that symmetry.", "The magnetic order is undecided, since the lowest states are too close to rank with confidence.", "Without a U, the gap in r²SCAN of a compound with moments on an open d shell can be several times too narrow."], "on_the_method": {"known_error": "We have no test on magnets or on bands as narrow as its electrons' and holes', whose masses depend strongly on the functional, and whose real carriers often hop as small polarons."}}, "run_times": {"this_property": ["r²SCAN single point with band energies, 4 runs (18 atoms, 180 k-points, spin-polarised): from 52 s (bands at 65 k-points) to 2.0 min (bands at 320 k-points) on 16 vCPUs (Intel Xeon), summing to 5.5 min.", "BoltzTraP2, band interpolation and Boltzmann transport (18 atoms, 10 bands, 304 irreducible k-points): 6 s on 4 vCPUs (Intel Xeon).", "Together these used 88 vCPU-minutes."]}}